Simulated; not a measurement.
{"formula": "HfSiO4", "space_group": "I4_1/amd", "property": "a dopant's or impurity's charge states, levels and formation energy", "of": {"defect": "interstitial Ti"}, "series": ["Guests between the atoms in HfSiO4 (I4_1/amd)", "Ti between the atoms in different crystals"], "results": {"r²SCAN": {"method": {"name": "r²SCAN supercell at one k-point, searched from several starting structures in PBEsol, corrected for its size, and set against HSE06's band edges, with the energies of the states that are stable or nearly so from a larger supercell of 252 atoms", "program": "VASP 6.6.1 for the supercells and the alignment of the band edges, and our DFT code for the host's permittivities, gap in HSE06 and competing phases, with our own scripts for the search, the relaxations and the size correction", "known_error": "As it's run here, against 10 measured levels of interstitials (all in Si or Ge), this method was 0.08 eV off on average, or 7% of the gap (18% at worst), where guessing mid-gap is 27% off. Any that it didn't find in the gap (2) count as at its edge. That passed our mark. The tests of the method as it's run here weren't blind: the calculation, and our rules for which values count, were refined after results on those cases had been seen, though nothing was fitted to them. Formation energies were checked only for 8 interstitial 3d metals in Si, and were 0.43 eV (16%) from measured ones on average, and mostly too low.", "formation_energies": "They are VASP's, all lowered by 0.17 eV, which is our DFT code's difference from it on single points at a charge of +2, each with its own elements. That is because VASP's PAW files here are lighter. At a charge of −2 the shifted energy still lies about 0.29 eV below our DFT code's."}, "values": {"host_band_gap_in_HSE06_eV": 7.25, "stable_charges": [4, 3, 2, 1, -1, -2], "transition_levels": [{"charges": "+4/+3", "above_valence_band_eV": 2.24, "below_conduction_band_eV": 5.0}, {"charges": "+3/+2", "above_valence_band_eV": 3.37, "below_conduction_band_eV": 3.87}, {"charges": "+2/+1", "above_valence_band_eV": 4.75, "below_conduction_band_eV": 2.49}, {"charges": "+1/-1", "above_valence_band_eV": 5.47, "below_conduction_band_eV": 1.78}, {"charges": "-1/-2", "above_valence_band_eV": 5.75, "below_conduction_band_eV": 1.49}], "formation_energy_with_fermi_level_at_valence_band_top_eV": {"+4": -9.42, "+3": -7.17, "+2": -3.8, "+1": 0.95, "0": 6.58, "-1": 11.88, "-2": 17.63, "-3": 24.92, "-4": 32.19}, "formation_energy_with_fermi_level_in_mid_gap_eV": 3.44, "growth_for_these_energies": {"favours_the_defect": "most", "chemical_potentials_from_elements_at_0_K_eV": {"Ti": -1.25}, "in_equilibrium_with": ["solid Ti₅Si₃O (structure by analogy)", "solid Ti₂O₃ from the Materials Project", "solid HfO₂ from the Materials Project"]}, "unpaired_electrons": {"+4": 0, "+3": 1, "+2": 2, "+1": null, "-1": 1, "-2": 2}, "further_charges_may_be_stable": true}, "bader_charges": {"method": "Bader's partition of r²SCAN's density in our DFT code, on VASP's structures and spins, in units of e. They are usually much smaller than formal charges.", "by_the_cell's_charge": {"+4": {"guest": 2.27, "nearest_neighbours": [{"element": "O", "count": 6, "mean_charge": -1.42, "in_the_perfect_crystal": -1.53}]}, "+3": {"guest": 1.97, "nearest_neighbours": [{"element": "O", "count": 6, "mean_charge": -1.5, "in_the_perfect_crystal": -1.53}]}, "+2": {"guest": 1.62, "nearest_neighbours": [{"element": "O", "count": 6, "mean_charge": -1.53, "in_the_perfect_crystal": -1.53}]}, "+1": {"guest": 1.39, "nearest_neighbours": [{"element": "O", "count": 6, "mean_charge": -1.55, "in_the_perfect_crystal": -1.53}]}, "−1": {"guest": 1.97, "nearest_neighbours": [{"element": "O", "count": 6, "mean_charge": -1.45, "in_the_perfect_crystal": -1.53}]}, "−2": {"guest": 1.6, "nearest_neighbours": [{"element": "O", "count": 6, "mean_charge": -1.48, "in_the_perfect_crystal": -1.53}]}}}, "second_code": {"method": "Our DFT code repeated the stable states in r²SCAN as single points on VASP's structures and spins, with its own PAW files and its own energies of the elements. It then searched each for a lower electronic state, with the spin free and the atoms held. The structures, the band edges, any change in a larger supercell and any hydrogen-like estimate are taken from the first calculation, so those aren't checked.", "levels_above_valence_band": {"(+4/+3)": {"VASP_eV": 2.24, "dft_eV": 2.27, "difference_as_percent_of_the_gap": 0.3}, "(+3/+2)": {"VASP_eV": 3.37, "dft_eV": 3.4, "difference_as_percent_of_the_gap": 0.4}, "(+2/+1)": {"VASP_eV": 4.75, "dft_eV": 4.79, "difference_as_percent_of_the_gap": 0.5}, "(+1/−1)": {"VASP_eV": 5.47, "dft_eV": 5.57, "difference_as_percent_of_the_gap": 1.4}, "(−1/−2)": {"VASP_eV": 5.75, "dft_eV": 5.81, "difference_as_percent_of_the_gap": 0.7}}, "formation_energy_from_the_elements_in_mid_gap": {"VASP_eV": 2.36, "dft_eV": 2.19, "difference_as_percent": -7.4}, "search_by_charge": {"+4": "It found no state more than 0.05 eV lower.", "+3": "It found no state more than 0.05 eV lower.", "+2": "It found no state more than 0.05 eV lower.", "+1": "It found no state more than 0.05 eV lower.", "−1": "It found no state more than 0.05 eV lower.", "−2": "It found no state more than 0.05 eV lower."}}, "g0w0": {"method": "Our DFT code ran G₀W₀ from r²SCAN, without spin–orbit coupling, on the host's own cell, with a k-mesh of 3×3×3, and on the defect's closed shells, with the supercell's 96 sites and one k-point. A closed shell's quasiparticle gives the level with the atoms held, and our own code corrects that for the cell's size, taking its charge as a point. VASP's energy of the relaxation that follows is added where an electron leaves, and subtracted where one arrives. A level that takes several electrons at once is the mean of its steps. These levels weren't converged in the cell's size or checked against measurements, and a d or f level can depend strongly on the functional from which G₀W₀ starts.", "host's_gap_eV": 8.12, "levels": {"(+4/+3)": {"r²SCAN's_level_as_percent_of_HSE06's_gap": 31, "G₀W₀'s_level_above_its_valence_band_eV": 2.47, "as_percent_of_its_gap": 30, "steps": [{"from_charge": 4, "to_charge": 3, "G₀W₀'s_level_with_the_atoms_held_eV": 4.21, "r²SCAN's_relaxation_energy_eV": 1.73, "change_in_a_larger_supercell_eV": -0.02}]}}}}, "HSE06": {"method": {"name": "HSE06 supercell at one k-point, with the atoms relaxed from where r²SCAN left them after a search in PBEsol, and also from where the other hybrid did, and corrected for its size, with r²SCAN's changes of energy in a larger supercell of 252 atoms", "program": "Our DFT code, after the semilocal runs in VASP 6.6.1, with our own scripts for the search, the relaxations and the size correction", "known_error": "As it's run here, against 9 measured levels of interstitials (all in Si or Ge), this method was 0.13 eV off on average, or 12% of the gap (28% at worst), where guessing mid-gap is 26% off. Any that it didn't find in the gap (2) count as at its edge. That missed our pass mark, since it lacked over a fifth of the levels. It gave no value for 1 more. The tests of the method as it's run here weren't blind: the calculation, and our rules for which values count, were refined after results on those cases had been seen, though nothing was fitted to them."}, "values": {"host_band_gap_eV": 7.25, "stable_charges": [4, 3, 2, 1, -1, -2], "transition_levels": [{"charges": "+4/+3", "above_valence_band_eV": 2.06, "below_conduction_band_eV": 5.19}, {"charges": "+3/+2", "above_valence_band_eV": 3.4, "below_conduction_band_eV": 3.85}, {"charges": "+2/+1", "above_valence_band_eV": 4.89, "below_conduction_band_eV": 2.36}, {"charges": "+1/-1", "above_valence_band_eV": 5.49, "below_conduction_band_eV": 1.75}, {"charges": "-1/-2", "above_valence_band_eV": 5.84, "below_conduction_band_eV": 1.41}], "capture_of_a_carrier": {"charge_before": 3, "captures": "electron", "zero_phonon_line_eV": 3.85, "relaxation_energy_eV": 1.02, "mean_phonon_energy_meV": 81, "huang_rhys_factor": 12.7, "classical_barrier_to_nonradiative_capture_eV": 1.95, "emission_peak_if_radiative_eV": 2.82, "emission_width_at_300_K_eV": 0.71}, "further_charges_may_be_stable": true}}, "DD-RSH-CAM": {"method": {"name": "DD-RSH-CAM supercell at one k-point, with the atoms relaxed from where r²SCAN left them after a search in PBEsol, and corrected for its size, with r²SCAN's changes of energy in a larger supercell of 252 atoms", "program": "Our DFT code, after the semilocal runs in VASP 6.6.1, with our own scripts for the search, the relaxations and the size correction", "known_error": "As it's run here, against 9 measured levels of interstitials (all in Si or Ge), this method was 0.23 eV off on average, or 20% of the gap (54% at worst), and mostly too high, where guessing mid-gap is 26% off. Any that it didn't find in the gap (2) count as at its edge. That missed our pass mark, since it lacked over a fifth of the levels. It gave no value for 1 more. The tests of the method as it's run here weren't blind: the calculation, and our rules for which values count, were refined after results on those cases had been seen, though nothing was fitted to them."}, "values": {"host_band_gap_eV": 8.89, "stable_charges": [4, 3, 2, 1, -1, -2, -3], "transition_levels": [{"charges": "+4/+3", "above_valence_band_eV": 2.94, "below_conduction_band_eV": 5.95}, {"charges": "+3/+2", "above_valence_band_eV": 4.48, "below_conduction_band_eV": 4.41}, {"charges": "+2/+1", "above_valence_band_eV": 6.19, "below_conduction_band_eV": 2.7}, {"charges": "+1/-1", "above_valence_band_eV": 6.61, "below_conduction_band_eV": 2.28}, {"charges": "-1/-2", "above_valence_band_eV": 6.91, "below_conduction_band_eV": 1.99}, {"charges": "-2/-3", "above_valence_band_eV": 8.6, "below_conduction_band_eV": 0.29}], "capture_of_a_carrier": {"charge_before": 2, "captures": "hole", "zero_phonon_line_eV": 4.48, "relaxation_energy_eV": 1.17, "mean_phonon_energy_meV": 81, "huang_rhys_factor": 14.6, "classical_barrier_to_nonradiative_capture_eV": 2.32, "emission_peak_if_radiative_eV": 3.3, "emission_width_at_300_K_eV": 0.76}, "further_charges_may_be_stable": true}}}, "formation_energy_from_the_elements_in_mid_gap": {"about": "The guest comes from its element at 0 K, and any atom that it replaces returns to its own, so no compound limits their chemical potentials. The Fermi level is in the middle of HSE06's gap, and each method has its own lowest charge there. The elements have r²SCAN's structures and magnetic orders in each method, but for weak moments and moves worth under 0.05 eV, and any change that r²SCAN found in a larger supercell is added in each. Unless it's noted otherwise, the r²SCAN and rev-vdW-DF2 values are VASP's, shifted by our DFT code's difference from it on single points in r²SCAN. The HSE06 value comes from the same code and supercells as its levels, with no dispersion forces. The rev-vdW-DF2 value comes from single points in VASP on r²SCAN's structures and spins, at each charge within 0.5 eV of the lowest in r²SCAN. HSE06's and rev-vdW-DF2's formation energies haven't been checked against measurements. HSE06's value rests on elemental Ti, and a hybrid is poorly suited to a metal with partly filled d bands.", "r²SCAN": {"program": "VASP, shifted towards our DFT code", "charge": 2, "energy_eV": 2.19}, "HSE06": {"program": "our DFT code", "charge": 2, "energy_eV": 1.9, "by_charge_with_fermi_level_at_valence_band_top_eV": {"+4": -10.8, "+3": -8.74, "+2": -5.34, "+1": -0.45, "−1": 10.53, "−2": 16.37}}, "rev-vdW-DF2": {"program": "VASP, shifted towards our DFT code", "charge": 2, "energy_eV": 2.6}, "agreement": {"on_the_sign": "they agree", "spread_eV": 0.7, "spread_as_percent_of_the_mean_size": 31}}, "explaining_quantities": {"about": "These are for the first supercell, and the charges that came out stable, except those whose energy is only an estimate. Each functional relaxes from the last one's structure, and stops once it's predicted to gain under 8 meV more (16 in r²SCAN, after its first step), so distances may be a few hundredths of an Å off its own minimum, or still the last one's. One k-point can split bonds that should be equal, by as much as 6% for a soft centre in a narrow gap, and so a splitting of that size doesn't show a real distortion. A guest's move off its site may be false too. Orbitals are Kohn–Sham ones at the supercell's one k-point, which misses the band edges, and count from that functional's own valence-band top with no correction for the cell's charge, so they aren't transition levels. The nearest atoms needn't all be bonded.", "host_band_edges_on_r²SCAN's_structure_with_the_mean_potentials_aligned": {"r²SCAN": {"valence_band_top_eV": 0.0, "conduction_band_bottom_eV": 5.95}, "HSE06": {"valence_band_top_eV": -0.82, "conduction_band_bottom_eV": 6.43}}, "host_static_permittivity_in_r²SCAN_principal_values": [11.6, 11.6, 11.6], "r²SCAN": {"moments_and_shares": "within VASP's atomic spheres", "by_charge": {"+4": {"nearest_atoms_Å": {"O": [1.75, 1.91, 1.97, 2.01, 2.01, 2.12]}, "largest_move_of_a_host_atom_Å": 0.92, "the_cell's_moment_μB": 0, "highest_filled_orbital": {"eV": -0.1, "percent_on_the_guest": 0}, "lowest_empty_orbital": {"eV": 3.21, "percent_on_the_guest": 80}}, "+3": {"nearest_atoms_Å": {"O": [1.97, 1.97, 2.0, 2.0, 2.05, 2.05]}, "largest_move_of_a_host_atom_Å": 0.41, "the_cell's_moment_μB": 1, "moment_on_the_guest_μB": 0.75, "highest_filled_orbital": {"eV": 2.29, "percent_on_the_guest": 73}, "lowest_empty_orbital": {"eV": 3.37, "percent_on_the_guest": 83}}, "+2": {"nearest_atoms_Å": {"O": [2.04, 2.04, 2.08, 2.08, 2.1, 2.1]}, "largest_move_of_a_host_atom_Å": 0.36, "the_cell's_moment_μB": 2, "moment_on_the_guest_μB": 1.38, "highest_filled_orbital": {"eV": 3.36, "percent_on_the_guest": 78}, "lowest_empty_orbital": {"eV": 4.49, "percent_on_the_guest": 88}}, "+1": {"is_settled": false, "nearest_atoms_Å": {"O": [2.08, 2.09, 2.13, 2.13, 2.14, 2.14], "Si": [2.56, 2.57]}, "largest_move_of_a_host_atom_Å": 0.39, "the_cell's_moment_μB": 1, "moment_on_the_guest_μB": 0.74, "highest_filled_orbital": {"eV": 4.16, "percent_on_the_guest": 54}, "lowest_empty_orbital": {"eV": 5.15, "percent_on_the_guest": 83}}, "-1": {"nearest_atoms_Å": {"O": [1.93, 1.93, 2.09, 2.09, 2.09, 2.09]}, "largest_move_of_a_host_atom_Å": 1.15, "the_cell's_moment_μB": 1, "moment_on_the_guest_μB": 0.88, "highest_filled_orbital": {"eV": 3.29, "percent_on_the_guest": 83}, "lowest_empty_orbital": {"eV": 4.43, "percent_on_the_guest": 80}}, "-2": {"nearest_atoms_Å": {"O": [2.02, 2.02, 2.14, 2.14, 2.14, 2.14]}, "largest_move_of_a_host_atom_Å": 1.14, "the_cell's_moment_μB": 2, "moment_on_the_guest_μB": 1.53, "highest_filled_orbital": {"eV": 4.46, "percent_on_the_guest": 76}, "lowest_empty_orbital": {"eV": 5.72, "percent_on_the_guest": 57}}}}, "HSE06": {"moments_and_shares": "Hirshfeld's and Voronoi's, in our DFT code", "by_charge": {"+4": {"nearest_atoms_Å": {"O": [1.73, 1.9, 1.96, 2.0, 2.01, 2.12]}, "largest_move_of_a_host_atom_Å": 0.93, "the_cell's_moment_μB": 0, "highest_filled_orbital": {"eV": -0.1, "percent_on_the_guest": 0}, "lowest_empty_orbital": {"eV": 4.58, "percent_on_the_guest": 63}}, "+3": {"nearest_atoms_Å": {"O": [1.96, 1.96, 1.99, 1.99, 2.04, 2.04]}, "largest_move_of_a_host_atom_Å": 0.41, "the_cell's_moment_μB": 1, "moment_on_the_guest_μB": 0.72, "highest_filled_orbital": {"eV": 2.11, "percent_on_the_guest": 64}, "lowest_empty_orbital": {"eV": 5.04, "percent_on_the_guest": 67}}, "+2": {"nearest_atoms_Å": {"O": [2.03, 2.03, 2.08, 2.08, 2.09, 2.09]}, "largest_move_of_a_host_atom_Å": 0.35, "the_cell's_moment_μB": 2, "moment_on_the_guest_μB": 1.35, "highest_filled_orbital": {"eV": 3.42, "percent_on_the_guest": 71}, "lowest_empty_orbital": {"eV": 5.97, "percent_on_the_guest": 32}}, "+1": {"nearest_atoms_Å": {"O": [2.07, 2.07, 2.13, 2.13, 2.13, 2.13], "Si": [2.54, 2.55]}, "largest_move_of_a_host_atom_Å": 0.38, "the_cell's_moment_μB": 1, "moment_on_the_guest_μB": 0.72, "highest_filled_orbital": {"eV": 4.64, "percent_on_the_guest": 46}, "lowest_empty_orbital": {"eV": 6.8, "percent_on_the_guest": 21}}, "-1": {"nearest_atoms_Å": {"O": [1.91, 1.91, 2.07, 2.07, 2.07, 2.07]}, "largest_move_of_a_host_atom_Å": 1.15, "the_cell's_moment_μB": 1, "moment_on_the_guest_μB": 0.86, "highest_filled_orbital": {"eV": 3.13, "percent_on_the_guest": 48}, "lowest_empty_orbital": {"eV": 6.17, "percent_on_the_guest": 63}}, "-2": {"nearest_atoms_Å": {"O": [2.01, 2.01, 2.13, 2.13, 2.13, 2.13]}, "largest_move_of_a_host_atom_Å": 1.14, "the_cell's_moment_μB": 2, "moment_on_the_guest_μB": 1.52, "highest_filled_orbital": {"eV": 4.7, "percent_on_the_guest": 67}, "lowest_empty_orbital": {"eV": 7.04, "percent_on_the_guest": 3}}}}, "DD-RSH-CAM": {"moments_and_shares": "Hirshfeld's and Voronoi's, in our DFT code", "by_charge": {"+4": {"nearest_atoms_Å": {"O": [1.71, 1.89, 1.94, 1.98, 1.99, 2.1]}, "largest_move_of_a_host_atom_Å": 0.93, "the_cell's_moment_μB": 0, "highest_filled_orbital": {"eV": -0.1, "percent_on_the_guest": 0}, "lowest_empty_orbital": {"eV": 6.55, "percent_on_the_guest": 59}}, "+3": {"nearest_atoms_Å": {"O": [1.96, 1.96, 1.99, 1.99, 2.04, 2.04]}, "largest_move_of_a_host_atom_Å": 0.42, "the_cell's_moment_μB": 1, "moment_on_the_guest_μB": 0.77, "highest_filled_orbital": {"eV": 1.75, "percent_on_the_guest": 64}, "lowest_empty_orbital": {"eV": 7.02, "percent_on_the_guest": 60}}, "+2": {"nearest_atoms_Å": {"O": [2.02, 2.02, 2.08, 2.08, 2.1, 2.1]}, "largest_move_of_a_host_atom_Å": 0.35, "the_cell's_moment_μB": 2, "moment_on_the_guest_μB": 1.41, "highest_filled_orbital": {"eV": 3.36, "percent_on_the_guest": 73}, "lowest_empty_orbital": {"eV": 7.8, "percent_on_the_guest": 24}}, "+1": {"nearest_atoms_Å": {"O": [2.03, 2.03, 2.13, 2.13, 2.24, 2.24]}, "largest_move_of_a_host_atom_Å": 0.33, "the_cell's_moment_μB": 3, "moment_on_the_guest_μB": 1.86, "highest_filled_orbital": {"eV": 4.85, "percent_on_the_guest": 61}, "lowest_empty_orbital": {"eV": 8.3, "percent_on_the_guest": 21}}, "-1": {"nearest_atoms_Å": {"O": [1.93, 1.93, 2.07, 2.07, 2.07, 2.07]}, "largest_move_of_a_host_atom_Å": 1.14, "the_cell's_moment_μB": 1, "moment_on_the_guest_μB": 0.88, "highest_filled_orbital": {"eV": 3.28, "percent_on_the_guest": 0}, "lowest_empty_orbital": {"eV": 8.11, "percent_on_the_guest": 58}}, "-2": {"nearest_atoms_Å": {"O": [2.03, 2.03, 2.13, 2.14, 2.13, 2.14]}, "largest_move_of_a_host_atom_Å": 1.14, "the_cell's_moment_μB": 2, "moment_on_the_guest_μB": 1.58, "highest_filled_orbital": {"eV": 4.71, "percent_on_the_guest": 71}, "lowest_empty_orbital": {"eV": 8.71, "percent_on_the_guest": 2}}, "-3": {"nearest_atoms_Å": {"O": [2.03, 2.03, 2.11, 2.14, 2.14, 2.15]}, "largest_move_of_a_host_atom_Å": 1.16, "the_cell's_moment_μB": 1, "moment_on_the_guest_μB": 1.57, "highest_filled_orbital": {"eV": 6.76, "percent_on_the_guest": 1}, "lowest_empty_orbital": {"eV": 8.75, "percent_on_the_guest": 1}}}}}, "structure": {"host": {"relaxed_in": "r²SCAN", "relaxed_by": "our DFT code", "origin_choice": 2, "cell": {"a": 6.581, "c": 5.971}, "sites": [["Hf", "4a", 0, 0.75, 0.125], ["Si", "4b", 0, 0.25, 0.375], ["O", "16h", 0, 0.0654, 0.1948]], "starting_structure": "a measured one from the Crystallography Open Database"}, "defect_in_r²SCAN": {"supercell_vectors_Å": [[6.581, -6.581, 5.971], [6.581, 6.581, 5.971], [-6.581, -6.581, 5.971]], "the_16_nearest_atoms_from_the_guest_by_charge_Å": {"+4": [["O", -1.66, 0.07, -0.55], ["O", -0.15, 1.26, 1.43], ["O", -0.23, -1.64, 1.06], ["O", 0.49, 1.23, -1.51], ["O", 1.99, 0.19, 0.22], ["O", 0.58, -1.66, -1.18], ["Si", 1.99, 1.48, -0.84], ["Hf", -1.71, -2.06, -1.0], ["Si", -1.54, 2.16, 1.16], ["Hf", 1.99, -2.04, 0.73], ["O", -1.57, 2.71, -0.33], ["Hf", -1.57, 1.41, -2.34], ["O", 1.86, -0.67, 2.53], ["Si", -1.5, -1.89, 2.13], ["O", -1.52, -0.68, -2.8], ["Hf", 1.96, 1.44, 2.19]], "+3": [["O", -1.93, 0.28, -0.29], ["O", 1.93, 0.28, 0.29], ["O", 0.37, 1.32, -1.46], ["O", -0.37, 1.32, 1.46], ["O", -0.4, -1.64, 1.15], ["O", 0.4, -1.64, -1.15], ["Si", -1.84, 1.6, 0.74], ["Si", 1.84, 1.6, -0.74], ["Hf", -1.84, -1.95, -0.82], ["Hf", 1.84, -1.95, 0.82], ["O", -1.67, -0.58, -2.61], ["O", 1.67, -0.58, 2.61], ["Hf", 1.75, 1.54, 2.28], ["Hf", -1.75, 1.54, -2.28], ["O", 1.79, 2.74, 0.37], ["O", -1.79, 2.74, -0.37]], "+2": [["O", -1.99, 0.37, -0.27], ["O", 1.99, 0.37, 0.3], ["O", 0.44, -1.68, -1.13], ["O", -0.44, -1.67, 1.16], ["O", 0.39, 1.42, -1.5], ["O", -0.37, 1.41, 1.52], ["Si", 1.84, 1.65, -0.73], ["Si", -1.83, 1.65, 0.77], ["Hf", -1.8, -1.86, -0.79], ["Hf", 1.8, -1.86, 0.83], ["O", -1.65, -0.53, -2.6], ["O", 1.66, -0.53, 2.64], ["Hf", -1.73, 1.58, -2.23], ["Hf", 1.73, 1.58, 2.27], ["Si", 1.68, -1.73, -2.22], ["Si", -1.67, -1.73, 2.26]], "+1, not settled": [["O", -2.03, 0.38, -0.28], ["O", 2.03, 0.38, 0.31], ["O", 0.44, -1.73, -1.15], ["O", -0.44, -1.72, 1.18], ["O", 0.4, 1.43, -1.54], ["O", -0.39, 1.42, 1.56], ["Si", 1.83, 1.64, -0.73], ["Si", -1.82, 1.64, 0.76], ["Hf", -1.76, -1.81, -0.77], ["Hf", 1.76, -1.81, 0.8], ["O", -1.65, -0.51, -2.62], ["O", 1.65, -0.51, 2.65], ["Hf", -1.72, 1.58, -2.23], ["Hf", 1.72, 1.58, 2.25], ["Si", 1.67, -1.74, -2.23], ["Si", -1.67, -1.74, 2.26]], "-1": [["O", -0.28, 0.0, 1.91], ["O", 0.28, 0.0, -1.91], ["O", 1.68, 1.19, 0.34], ["O", 1.68, -1.19, 0.34], ["O", -1.68, -1.19, -0.34], ["O", -1.68, 1.19, -0.34], ["Si", 2.71, 0.0, -0.31], ["Si", -2.71, 0.0, 0.3], ["Hf", 1.67, 0.0, 2.5], ["Hf", -1.68, 0.0, -2.51], ["O", -0.43, 3.26, 1.14], ["O", -0.43, -3.26, 1.14], ["O", 0.42, 3.26, -1.15], ["O", 0.42, -3.26, -1.14], ["O", 2.92, 0.0, -1.91], ["O", -2.92, 0.0, 1.91]], "-2": [["O", 0.33, 0.0, -2.0], ["O", -0.33, 0.0, 2.0], ["O", 1.72, 1.22, 0.35], ["O", -1.72, 1.22, -0.35], ["O", -1.73, -1.22, -0.35], ["O", 1.73, -1.22, 0.35], ["Si", -2.7, 0.0, 0.31], ["Si", 2.7, 0.0, -0.31], ["Hf", 1.61, 0.0, 2.47], ["Hf", -1.61, 0.0, -2.47], ["O", -0.43, -3.26, 1.14], ["O", 0.43, -3.26, -1.14], ["O", -0.43, 3.26, 1.14], ["O", 0.43, 3.26, -1.14], ["O", -2.94, 0.0, 1.91], ["O", 2.94, 0.0, -1.91]]}}}, "notes": {"on all the methods": ["Charges from +4 to −4 were calculated, in a supercell of 96 atoms whose images lie 11.1 Å apart. There, at one mean-value k-point, away from Γ, VASP relaxed 160 defect structures with PBEsol, and then, with r²SCAN, the best at each charge that the defect held. A relaxation stops, often at its first step in the second functional, once it is predicted to gain under 4 meV more in the first or 8 meV in the second (16 after its first step), and that gain is counted. One that runs out of steps may have up to 50 meV left. The size correction (after Kumagai and Oba) uses a static permittivity of 11.6. Of the structures in PBEsol, 88 began from random places, at charges of +4, +3, +2, +1, 0, −1, −3 and −4. Where PBEsol left other forms near the best there, the lowest few were relaxed in r²SCAN too. Last, 14 in PBEsol began from the best structure of a nearby charge, which led to a lower state at a charge of −1 and −2. That stage, with its finds carried to nearby charges, lowered the first supercell's own state by 0.31 eV at 0, 1.15 eV at −1 and 2.05 eV at −2. Since the first supercell's size can decide between close structures, one more of them, at a charge of +4, was relaxed in r²SCAN in a larger one too. No clearly lower state came of that.", "The search was cut short on the side of more negative charges, so one that isn't counted may be stable near the conduction band.", "Only its likeliest places and some random ones were calculated, so a lower one may have been missed.", "A guest that takes a host atom's site, and leaves that atom between the others, can count as this defect too, but the search often misses such forms. The values aren't compared with those of the two as separate defects, which may cost less.", "Only the nearest neighbours are listed, so longer bonds may be left out.", "Every value leaves out spin–orbit coupling, which in r²SCAN hardly changes the host's gap.", "The host was relaxed with its symmetry kept. On a coarser k-mesh that both codes took, VASP's gap with the supercell's PAW files differs from our DFT code's in HSE06 by −0.108 eV (−1.5%), and in DD-RSH-CAM by −0.195 eV (−2.2%). The conduction-band bottom is set by our DFT code's gap, so depths below it from VASP's cells would change by as much against VASP's own.", "DD-RSH-CAM's share of exact exchange comes from the electronic permittivity in r²SCAN, and wasn't made self-consistent. Fitted to the screening in the random-phase approximation on r²SCAN's bands, its inverse range is 1.49 Å⁻¹.", "The search can still miss a lower structure. In 91 settled defects of a random sample, twelve further random starting structures at each charge that they held lowered the least energy at some Fermi level by over 0.1 eV in 11, in r²SCAN's first supercell. The median of those falls was 0.4 eV (17% of the gap), and the largest 1.9 eV. Counting unstable charges too, 27 of 424 states fell by over 0.1 eV. This record's values include no such further random structures.", "At a charge of 0, the search's last stage replaced its earlier state, for a gain of under 0.5 eV. That earlier state could still be the lower in a larger supercell or a hybrid.", "To scale any error here, 0.1 eV is 1.4% of this crystal's gap in HSE06. The tests and other runs of ours that the methods' notes cite mostly used earlier builds of the programs."], "on r²SCAN": ["Aligned by the mean electrostatic potential, HSE06's valence-band top lies 0.82 eV below r²SCAN's, and its conduction-band bottom 0.48 eV above r²SCAN's, whose gap is 5.95 eV with the supercell's settings. Unless it is said below, a deep level stays put while those edges move, so its depth changes by that edge's shift.", "With r²SCAN, VASP also relaxed the states that are stable or nearly so in a larger supercell, of 252 atoms whose images lie 14.5 Å apart, and corrected them likewise. That changed their energies by +0.11 eV at +4, +0.09 eV at +3, +0.01 eV at +2, −0.01 eV at +1, −0.03 eV at 0, +0.19 eV at −1, +0.28 eV at −2, +0.43 eV at −3 and +0.30 eV at −4. The results include those changes, while the structures and the relaxation that follows a capture are the first cell's. Any other charge takes the change of the nearest one that was repeated. Counting from the valence-band top, the first cell alone gave (+4/+3) at 2.26 eV; (+3/+2) at 3.45 eV; (+2/+1) at 4.77 eV; (+1/−1) at 5.37 eV; (−1/−2) at 5.67 eV; (−2/−3) at 7.13 eV.", "The level (+1/−1) takes more than one electron at once (negative U), and there the charge 0 lies 0.17 eV higher.", "At a charge of +4, it has 6 O at 1.75 to 2.12 Å, and one Si atom has moved 0.9 Å away from it. At a charge of +3, with one unpaired electron and 81% of the atoms' spin on one Ti, it has 6 O at 1.97 to 2.05 Å. At a charge of +2, with two unpaired electrons and 77% of the atoms' spin on one Ti, it has 6 O at 2.04 to 2.10 Å. At a charge of +1, with one unpaired electron and 84% of the atoms' spin on one Ti, it has 6 O at 2.08 to 2.14 Å. At a charge of −1, with one unpaired electron and 92% of the atoms' spin on one Ti, it has 6 O at 1.93 to 2.09 Å, and 2 Si atoms have moved 1.2 Å away from it.", "From its element at 0 K, whatever else that would form, it costs 1.25 eV less.", "Of that relaxation, 0.31 eV is the correction for the cell's size, mostly for the ions' polarisation beyond it. The motion and its forces are only those within the cell. By the forces that set off that motion, the phonons' mean energy is 79 meV, and so the Huang–Rhys factor is 12. That makes the band 0.65 eV wide at half its height in the cold, and 0.68 eV at 300 K. The two states' parabolas cross 2.2 eV up, which is the classical barrier to capture without light. Any error in HSE06's gap passes into these energies. Stiff modes rule the phonons' mean energy, so the Huang–Rhys factor is a lower bound. This isn't the light of a transition within Ti's own d or f shells, which wasn't calculated. The electron is taken from its band's edge, though by this method it first traps itself in this crystal, by 0.55 eV, which would lower the zero-phonon line by as much. In our tests of an earlier version of this method in GaN, emission peaks were 0.15 to 0.9 eV too low, or 4 to 26% of its gap.", "At a charge of +4 at least one starting structure didn't settle, or moved atoms too far out for this cell, and is left out. Where Ti has a partly filled d or f shell, its levels are less sure, since r²SCAN misplaces such a shell. The spin isn't settled, since in the first supercell, with three unpaired electrons the charge of +1 lies only about 0.03 eV higher than with one.", "O₂ is taken as no richer than at 1000 K and 1 bar, and all else is at 0 K. With the Fermi level less than 2.39 eV above the valence-band top its energy is below zero, so it would form until it had pushed the Fermi level back.", "The size correction reaches 2.8 eV in the first supercell, so the energy at a charge of +4 and +3 is less sure. Its structure at a charge of −2 isn't described here, and may differ by bonds that are broken or made. HSE06 often makes so wide a gap too narrow, by a few tenths of an eV or, in the widest, by over 2 eV, so levels may lie further from one edge or both than is given, and one just inside the true gap may be missed. The edges' error also passes into the formation energies of charged states, and of those with a shallow or localised carrier.", "The chemical potentials rest on energies at 0 K in r²SCAN, by our DFT code, of the elements, the host and any competing phases, each relaxed within its symmetry and searched for lower magnetic states in small cells. Those phases were picked from lists of known and predicted crystals by earlier calculations and learned potentials' estimates, so one may have been missed. Unmeasured cells that seem to be only the host with a little of the guest weren't counted.", "The potentials depend on a compound of which our lists have no measured structure. If it isn't really so stable, the defect would usually cost less."], "on HSE06": ["Our DFT code then relaxed the perfect cell and 16 of the defect's structures in HSE06, on the same lattice. The perfect cell's atoms moved by up to 0.01 Å, which gained 0.07 eV, and the defect's structures were given the same moves beforehand. The valence-band top and the gap of 7.24 eV are HSE06's by our DFT code for the crystal's own cell, whose atoms were relaxed likewise, but on a k-mesh and with its symmetry kept. That hardly changed the gap.", "At each structure's end our DFT code searched for a lower electronic state, with the net spin free. The atoms were held in that search, so it can miss a state that is lower only once they have moved. For the states that count it found none more than 0.03 eV lower.", "At a charge of +1 the defect was also relaxed from the structure and spin that it has in DD-RSH-CAM, which gave no clearly lower state that it holds tightly. At a charge of −4 the defect was also relaxed from the structure and spin that it has in DD-RSH-CAM, which gave no clearly lower state that it holds tightly. At a charge of −3 the defect was also relaxed from the structure and spin that it has in DD-RSH-CAM, which gave the state that counts, whose gain on relaxing is from there.", "With r²SCAN, VASP also relaxed the states that are stable or nearly so in a larger supercell, of 252 atoms whose images lie 14.5 Å apart, and corrected them likewise. That changed their energies by +0.11 eV at +4, +0.09 eV at +3, +0.01 eV at +2, −0.01 eV at +1, −0.03 eV at 0, +0.19 eV at −1, +0.28 eV at −2, +0.43 eV at −3 and +0.30 eV at −4. HSE06 wasn't run in that cell, and its energies at those charges are given the same changes. Any other charge takes the change of the nearest one that was repeated.", "As the Fermi level rises through the gap, the defect's charge goes from +4 to +3, then +2, then +1, then −1, then −2. (+4/+3) lies 2.06 eV above the valence-band top and 5.19 eV below the conduction-band bottom. (+3/+2) lies 3.40 eV above the valence-band top and 3.85 eV below the conduction-band bottom. (+2/+1) lies 4.89 eV above the valence-band top and 2.36 eV below the conduction-band bottom. (+1/−1) lies 5.49 eV above the valence-band top and 1.75 eV below the conduction-band bottom. It takes more than one electron at once (negative U), and there the charge 0 lies 0.34 eV higher. (−1/−2) lies 5.84 eV above the valence-band top and 1.41 eV below the conduction-band bottom.", "At a charge of +4, it has 5 O at 1.73 to 2.01 Å, and one Si atom has moved 0.9 Å away from it. At a charge of +3, with one unpaired electron and 73% of the atoms' spin on one Ti, it has 6 O at 1.96 to 2.04 Å. At a charge of +2, with two unpaired electrons and 68% of the atoms' spin on one Ti, it has 6 O at 2.03 to 2.09 Å. At a charge of +1, with one unpaired electron and 73% of the atoms' spin on one Ti, it has 6 O at 2.07 to 2.13 Å. At a charge of −1, with one unpaired electron and 85% of the atoms' spin on one Ti, it has 6 O at 1.91 to 2.07 Å, and 2 Si atoms have moved 1.2 Å away from it.", "The defect's own relaxation in HSE06 gained 0.04 eV at +4, 0.03 eV at +3, 0.03 eV at +2, 0.03 eV at +1, 0.02 eV at 0, 0.04 eV at −1, 0.03 eV at −2, 0.04 eV at −3 and 0.05 eV at −4.", "At a charge of +3 the defect can capture an electron from the conduction-band bottom, which frees 3.85 eV. The atoms then move, by 1.7 amu^½ Å in mass-weighted distance, and give 1.02 eV to phonons, so the emission peaks at 2.82 eV. Of that relaxation, 0.33 eV is the correction for the cell's size, mostly for the ions' polarisation beyond it. The motion and its forces are only those within the cell. By the forces that set off that motion, the phonons' mean energy is 81 meV, and so the Huang–Rhys factor is 13. That makes the band 0.68 eV wide at half its height in the cold, and 0.71 eV at 300 K. The two states' parabolas cross 2.0 eV up, which is the classical barrier to capture without light. Any error in HSE06's gap passes into these energies. Stiff modes rule the phonons' mean energy, so the Huang–Rhys factor is a lower bound. This isn't the light of a transition within Ti's own d or f shells, which wasn't calculated. This hybrid's light, as it's calculated here, wasn't checked against measurement.", "At a charge of +4 at least one starting structure didn't settle, or moved atoms too far out for this cell, and is left out. Where Ti has a partly filled d or f shell, its levels are less sure, since its starting structures and spins come from semilocal functionals, and a hybrid too can misplace such a shell.", "HSE06 often makes so wide a gap too narrow, by a few tenths of an eV or, in the widest, by over 2 eV, so levels may lie further from one edge or both than is given, and one just inside the true gap may be missed."], "on DD-RSH-CAM": ["Our DFT code then relaxed the perfect cell and 13 of the defect's structures in DD-RSH-CAM, on the same lattice. The perfect cell's atoms moved by up to 0.01 Å, which gained 0.30 eV, and the defect's structures were given the same moves beforehand. The valence-band top and the gap of 8.89 eV are DD-RSH-CAM's by our DFT code for the crystal's own cell, whose atoms were relaxed likewise, but on a k-mesh and with its symmetry kept. That narrowed the gap by 0.03 eV. DD-RSH-CAM's share of exact exchange falls from 100% at short range to 27% at long range, which is the inverse of the crystal's electronic permittivity, and is half way between at 0.3 Å. Where a band edge is made of d levels whose shell isn't full, DD-RSH-CAM's gap can be far too wide: by 1 to 3 eV in the monoxides from MnO to NiO (Liu et al., 2020, J. Phys.: Condens. Matter 32, 015502). In our tests it is 0.7 eV too wide in TiO₂, whose shell is empty, and in LiCoO₂, whose cobalt has no moment, it is 6.5 eV where HSE06 gives 4.2.", "At each structure's end our DFT code searched for a lower electronic state, with the net spin free. The atoms were held in that search, so it can miss a state that is lower only once they have moved. At a charge of −3 the state that counts is that search's, with one unpaired electron, and lies 0.03 eV below the state with three unpaired electrons from which the search began, which is part of its gain on relaxing. At a charge of −4 the state that counts is that search's, with opposed moments and no net spin, and lies 0.36 eV below the state with no net spin from which the search began, which is part of its gain on relaxing.", "With r²SCAN, VASP also relaxed the states that are stable or nearly so in a larger supercell, of 252 atoms whose images lie 14.5 Å apart, and corrected them likewise. That changed their energies by +0.11 eV at +4, +0.09 eV at +3, +0.01 eV at +2, −0.01 eV at +1, −0.03 eV at 0, +0.19 eV at −1, +0.28 eV at −2, +0.43 eV at −3 and +0.30 eV at −4. DD-RSH-CAM wasn't run in that cell, and its energies at those charges are given the same changes. Any other charge takes the change of the nearest one that was repeated.", "As the Fermi level rises through the gap, the defect's charge goes from +4 to +3, then +2, then +1, then −1, then −2, then −3. (+4/+3) lies 2.94 eV above the valence-band top and 5.95 eV below the conduction-band bottom. (+3/+2) lies 4.48 eV above the valence-band top and 4.41 eV below the conduction-band bottom. (+2/+1) lies 6.19 eV above the valence-band top and 2.70 eV below the conduction-band bottom. (+1/−1) lies 6.61 eV above the valence-band top and 2.28 eV below the conduction-band bottom. It takes more than one electron at once (negative U), and there the charge 0 lies 0.51 eV higher. (−1/−2) lies 6.91 eV above the valence-band top and 1.99 eV below the conduction-band bottom. (−2/−3) lies 8.60 eV above the valence-band top and 0.29 eV below the conduction-band bottom.", "At a charge of +4, it has 5 O at 1.71 to 1.99 Å, and one Si atom has moved 0.9 Å away from it. At a charge of +3, with one unpaired electron and 77% of the atoms' spin on one Ti, it has 6 O at 1.96 to 2.04 Å. At a charge of +2, with two unpaired electrons and 71% of the atoms' spin on one Ti, it has 6 O at 2.02 to 2.10 Å. At a charge of −1, with one unpaired electron and 86% of the atoms' spin on one Ti, it has 6 O at 1.93 to 2.07 Å, and 2 Si atoms have moved 1.1 Å away from it.", "The defect's own relaxation in DD-RSH-CAM gained 0.11 eV at +4, 0.04 eV at +3, 0.04 eV at +2, 0.03 eV at +1, 0.08 eV at 0, 0.06 eV at −1, 0.06 eV at −2, 0.62 eV at −3 and 0.47 eV at −4.", "At a charge of +2 the defect can capture a hole from the valence-band top, which frees 4.48 eV. The atoms then move, by 1.8 amu^½ Å in mass-weighted distance, and give 1.17 eV to phonons, so the emission peaks at 3.30 eV. Of that relaxation, 0.41 eV is the correction for the cell's size, mostly for the ions' polarisation beyond it. The motion and its forces are only those within the cell. By the forces that set off that motion, the phonons' mean energy is 81 meV, and so the Huang–Rhys factor is 15. That makes the band 0.72 eV wide at half its height in the cold, and 0.76 eV at 300 K. The two states' parabolas cross 2.3 eV up, which is the classical barrier to capture without light. Any error in DD-RSH-CAM's gap passes into these energies. Stiff modes rule the phonons' mean energy, so the Huang–Rhys factor is a lower bound. This isn't the light of a transition within Ti's own d or f shells, which wasn't calculated. This hybrid's light, as it's calculated here, wasn't checked against measurement.", "At a charge of +4 at least one starting structure didn't settle, or moved atoms too far out for this cell, and is left out. Where Ti has a partly filled d or f shell, its levels are less sure, since its starting structures and spins come from semilocal functionals, and a hybrid too can misplace such a shell. That near the conduction-band bottom, and at so high a charge, (−2/−3) may not lie in the gap at all, given the error of the correction for the cell's size.", "In the study in r²SCAN, the last electron at a charge of −3 is bound hardly more deeply, if at all, than one that traps itself in the perfect crystal, which gains 0.55 eV with its self-interaction avoided. So it may belong or pass to the host, and that charge may not be stable."]}, "run_times": ["HSE06 single point, with a search for lower states, in our DFT code, 2 runs (96 to 97 atoms): 658 to 1,321 s each on 8 vCPUs (AMD EPYC).", "HSE06 relaxation, with a search for lower states, in our DFT code, 17 runs (96 to 97 atoms): 410 to 11,511 s each on 8 vCPUs (AMD EPYC, Intel Xeon).", "HSE06 band edges of the host in our DFT code (12 atoms): 18 s on 16 vCPUs (AMD EPYC).", "HSE06 relaxation of the host's own cell in our DFT code (12 atoms): 39 s on 8 vCPUs (AMD EPYC).", "HSE06 band edges of the host in our DFT code (12 atoms): 88 s on 8 vCPUs (Intel Xeon).", "DD-RSH-CAM single point, with a search for lower states, in our DFT code, 2 runs (96 to 97 atoms): 839 to 3,240 s each on 8 vCPUs (AMD EPYC, Intel Xeon).", "DD-RSH-CAM relaxation, with a search for lower states, in our DFT code, 14 runs (96 to 97 atoms): 620 to 28,424 s each on 8 vCPUs (AMD EPYC, Intel Xeon).", "DD-RSH-CAM band edges of the host in our DFT code (12 atoms): 33 s on 16 vCPUs (AMD EPYC).", "DD-RSH-CAM relaxation of the host's own cell in our DFT code (12 atoms): 637 s on 8 vCPUs (Intel Xeon).", "DD-RSH-CAM band edges of the host in our DFT code (12 atoms): 148 s on 8 vCPUs (Intel Xeon).", "HSE06 single point of a reference in our DFT code (2 atoms): 37 s on 8 vCPUs (AMD EPYC).", "r²SCAN single point, with a search for lower states, in our DFT code, 7 runs (96 to 97 atoms): 58 to 698 s each on 8 vCPUs (AMD EPYC, Intel Xeon).", "r²SCAN single point of a reference in our DFT code (2 atoms): 6 s on 8 vCPUs (AMD EPYC).", "G₀W₀ of the host in our DFT code (12 atoms): 10 s on 16 vCPUs (AMD EPYC).", "G₀W₀ of a doped supercell in our DFT code (97 atoms): 85 s on 16 vCPUs (AMD EPYC)."]}